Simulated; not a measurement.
{"formula": "Mg2Rh3Ga2", "space_group": "C2/m", "property": "electric field gradients and quadrupole couplings", "method": {"name": "r²SCAN", "program": "dft", "known_error": "In our tests on 74 crystals, 83 quadrupole couplings of various elements lay typically 10% from the measured ones, and within 25% four times in five, though small ones can be far off."}, "notes": ["The gradients are for atoms at rest. Vzz is the tensor's principal value of largest size. A coupling is the size of eQVzz/h, for the isotope's tabulated quadrupole moment Q (Stone, IAEA, INDC(NDS)-0833, 2021). A site's number counts its element's sites in the structure's order."], "caution": "Some of these results are doubtful; see the notes after them.", "structure": {"cell": {"a": 7.556, "b": 4.335, "c": 7.534, "beta": 119.22}, "sites": [["Mg", "4i", 0.3981, 0, 0.1378], ["Rh", "2a", 0, 0, 0], ["Rh", "4i", 0.1997, 0, 0.7151], ["Ga", "4i", 0.176, 0, 0.3763]], "relaxed_in": "r²SCAN", "starting_structure": "a calculated one from the Alexandria database"}, "values": {"sites": {"Mg": {"Vzz_1e21_V_per_m2": 1.21, "asymmetry": 0.2, "isotope": "25Mg", "quadrupole_coupling_size_MHz": 5.83, "highest_NQR_line_MHz": 1.73}, "Rh1": {"Vzz_1e21_V_per_m2": -2.17, "asymmetry": 0.27}, "Rh2": {"Vzz_1e21_V_per_m2": 2.42, "asymmetry": 0.9}, "Ga": {"Vzz_1e21_V_per_m2": -7.58, "asymmetry": 0.36, "Vzz_axis": "along c (towards a neighbouring Rh)", "isotope": "69Ga", "quadrupole_coupling_size_MHz": 31.4, "highest_NQR_line_MHz": 16.0}}}, "ground_state": {"method": "r²SCAN", "program": "dft", "energy_above_hull_meV_per_atom": 108, "magnetic_order": "none"}, "notes_on_the_results": {"notes": ["By Löwdin's projections, Ga's p orbital along the axis of Vzz holds 0.86 electrons, and the two across it 0.73 each on average. These counts move charge from anions to cations, so they compare only between sites with like neighbours, and to about 0.03 electron. In our tests an imbalance of under 0.2 electron followed the gradient poorly.", "At Mg, Rh1 and Rh2, a coarser mesh of k-points may change the gradient by up to a quarter, or by 0.04 × 10²¹ V/m² where it is small.", "Where the asymmetry is near 1, Vzz's sign and axis say little."]}, "run_times": {"this_property": ["r²SCAN single point with electric field gradients, 2 runs (7 atoms): 34 s (1,792 k-points) and 50 s (3,971 k-points) on 16 vCPUs (Intel Xeon).", "r²SCAN single point (7 atoms, 980 k-points): 20 s on 16 vCPUs (Intel Xeon).", "Together these used 28 vCPU-minutes."]}}